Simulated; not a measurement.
{"formula": "HfZr2Fe2Pd2As4", "space_group": "Pm", "property": "magnetic moments under pressure", "method": {"name": "r²SCAN, from cells of slightly less and more volume with the shape and atoms relaxed, at 0 K", "program": "dft", "known_error": "In our tests of r²SCAN on three strongly magnetic metals, the net moment's fall with pressure was within 12% of the measured one in two of them, but three times too small in YFe₂, and in 29 crystals whose d ln m/d ln V was 1 or more, another meta-GGA found no magnetic order in half, and typically differed by a factor of two in the rest."}, "notes": ["The values leave out spin–orbit coupling.", "The remaining notes are on the crystal's structure and ground state.", "r²SCAN puts the magnetic metals Cr, Fe and Co too low in energy beside many of their compounds, so one that has been made can seem unstable, most of all where that element is among its competing phases.", "r²SCAN can give a metal moments that are too large, or that the real one lacks, and can choose the wrong order."], "structure": {"cell": {"a": 6.608, "b": 3.839, "c": 7.592, "beta": 88.56}, "sites": [["Hf", "1a", 0, 0, 0], ["Zr", "1b", 0.0873, 0.5, 0.6356], ["Zr", "1b", 0.5822, 0.5, 0.4963], ["Fe", "1a", 0.9293, 0, 0.3616], ["Fe", "1b", 0.1478, 0.5, 0.2767], ["Pd", "1a", 0.3841, 0, 0.7576], ["Pd", "1b", 0.6855, 0.5, 0.8805], ["As", "1a", 0.3046, 0, 0.4181], ["As", "1a", 0.7955, 0, 0.6749], ["As", "1b", 0.2919, 0.5, 0.9694], ["As", "1b", 0.7804, 0.5, 0.194]], "relaxed_in": "r²SCAN", "starting_structure": "a calculated one from the Open Quantum Materials Database"}, "values": {"log_moment_slope_with_log_volume": 1.2, "hydrostatic_bulk_modulus_GPa": 122}, "ground_state": {"method": "r²SCAN", "program": "dft", "energy_above_hull_meV_per_atom": 53, "magnetic_order": "ferromagnetic"}, "notes_on_the_results": {"notes": ["With 2% less and more volume (steps of 0.02 in ln V), and the shape and atoms relaxed, in the same magnetic order, the pressure changes by +2.57 and −2.32 GPa, which is a bulk modulus of 122 GPa. Each 1% of volume changes a by 0.40%, b by 0.30% and c by 0.30%, and the angles too.", "The integral of the spin density's size, which is 0.57 μB per atom, changes by −2.43% when squeezed and by +2.37% when stretched, so d ln m/d ln V is 1.20. The net moment changes by −0.023 and +0.022 μB per formula unit."]}, "run_times": {"this_property": ["r²SCAN relaxation in a fixed cell, 7 runs (11 atoms, 480 k-points, spin-polarised): from 1.8 min (3 steps) to 3.6 min (5 steps) on 16 vCPUs (Intel Xeon), summing to 19 min."]}}